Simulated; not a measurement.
{"formula": "Na3DyCl6", "space_group": "P2_1/c", "property": "lattice thermal conductivity", "of": {"temperature_K": 600}, "method": {"name": "the phonons' Boltzmann equation with three-phonon, four-phonon and isotope scattering, and wave-like tunnelling between branches, on forces from r²SCAN+rVV10", "program": "Our DFT code, phono3py 4.13 and FourPhonon 1.3, with our own scripts for the force constants", "known_error": "In our tests near 300 K, some in PBEsol, crystals that were too anharmonic for this method or had imaginary modes came out at 0.3 to 4 times the measured value."}, "notes": ["An element's sites are numbered in the order in which the structure lists them.", "Wavevectors q are in the reciprocal axes of the conventional cell.", "Our tests of these vibrations against measurement had no crystal with a partly filled 4f shell in the core.", "The remaining notes are on the crystal's structure and ground state.", "Dy is calculated as trivalent, with its 4f electrons held in the core, so their moment and levels are left out. Its PAW file is pslibrary's, regenerated with an added f projector that was set by agreement with VASP.", "The gap in r²SCAN+rVV10 is usually too narrow, but the 4f levels that are left out, above all Pr's and Tb's, can really lie inside a wide gap, and make the real one narrower still."], "caution": "Some of these results are doubtful; see the notes after them.", "values": {"conductivity_W_per_m_K": null}, "structure": {"cell": {"a": 6.7, "b": 7.226, "c": 11.932, "beta": 122.89}, "sites": [["Na", "2a", 0, 0, 0], ["Na", "4e", 0.2077, 0.0882, 0.7418], ["Dy", "2d", 0.5, 0, 0.5], ["Cl", "4e", 0.1114, 0.1802, 0.4313], ["Cl", "4e", 0.2518, 0.6917, 0.4205], ["Cl", "4e", 0.4052, 0.0625, 0.2576]], "relaxed_in": "r²SCAN+rVV10", "starting_structure": "a measured one from the Crystallography Open Database"}, "ground_state": {"method": "r²SCAN+rVV10", "program": "our DFT code", "energy_above_hull_meV_per_atom": 7, "magnetic_order_without_4f_moments": "none"}, "notes_on_the_results": {"notes": ["The conductivity isn't settled, since in displacements as large as thermal motion's at 600 K the cubic forces are 37.8% of the harmonic ones, and we trust force constants of the lattice at rest only up to 30%. The fitted force constants give no imaginary phonon.", "Its phonons' widths are on average 52.1% of their frequencies, counting none as over 100%, where we trust this perturbation theory only up to 8%. Without four-phonon scattering, whose calculated rates are unsure once they are so high, the mean width would be 27.0%. The solution itself came to 0.34 W/(m K), as a mean over directions. That and the figures below may be far off, and count as no values. In our tests, crystals that were too anharmonic mostly came out at 0.4 to 0.9 times their measured conductivities, but CuI at 4 times. The force constants were fitted to the forces in 70 randomly displaced supercells, with Born charges found by perturbation theory in our DFT code with r²SCAN.", "By direction, the solution came to 0.32 W/(m K) along a, 0.35 along b and 0.35 along c.", "The heat capacity is 1.69 MJ/(m³ K). In displacements as large as classical thermal motion's, the cubic forces are 38% of the harmonic ones. The strongest bonds set that figure, which says little of a loosely held atom. Over all the modes, most of which carry little heat, the phonons' widths are on average 52.1% of their frequencies, and would be 27.0% without four-phonon scattering. Four-phonon collisions make 47% of the scattering of those that carry the heat.", "Half of the heat is carried by phonons below 35 cm⁻¹, and nine tenths below 253, in a spectrum that reaches 300. Half is carried by free paths of over 0.26 nm, in modes that hold 1.5% of the heat capacity. Half is carried by phonons that are faster than 1.5 km/s, and half by those that live longer than 0.21 ps. These medians follow whichever modes still carry the heat, so more scattering can raise them.", "By frequency, in steps of 50 cm⁻¹ from zero, the shares of the heat are 55, 11, 11, 4, 9 and 11%. By branch, counted from the lowest at each wavevector, the first 6 carry 18, 21, 11, 3, 2 and 1%, and the other 54 together 45%.", "These are the 8 modes with the largest shares of the heat on this mesh of 315 wavevectors, each with its number of equivalent wavevectors, its frequency, speed and lifetime, and their joint share: branch 1 at q = (0, 0, 1/5), ×2, 11 cm⁻¹, 1.8 km/s, 8.8 ps, 6.1%; branch 3 at q = (0, 0, 1/5), ×2, 24 cm⁻¹, 3.5 km/s, 2.0 ps, 5.0%; branch 3 at q = (0, 1/7, 0), ×2, 27 cm⁻¹, 3.9 km/s, 1.2 ps, 4.2%; branch 2 at q = (0, 1/7, 1/5), ×4, 20 cm⁻¹, 2.0 km/s, 2.5 ps, 3.6%; branch 2 at q = (1/9, 1/7, −1/5), ×4, 18 cm⁻¹, 1.9 km/s, 1.9 ps, 2.4%; branch 2 at q = (1/9, 1/7, 0), ×4, 19 cm⁻¹, 2.1 km/s, 1.4 ps, 2.2%; branch 1 at q = (1/9, 0, −1/5), ×2, 11 cm⁻¹, 1.8 km/s, 3.1 ps, 2.1%; branch 2 at q = (0, 0, 1/5), ×2, 12 cm⁻¹, 1.8 km/s, 3.1 ps, 2.0%. The modes nearest Γ also stand for the longer waves that the mesh misses, so their shares, and those of the lowest frequencies, depend on the mesh. The four-phonon rates are sampled at random, so the lifetime and share of a mode that is scattered mostly that way can be far off.", "It would be 18% higher without four-phonon scattering, the same with one isotope of each element, and the same by relaxation times, which treat every collision as resisting the flow. Tunnelling between modes gives 86% of it, or 0.29 W/(m K), which is left out of the shares of the heat above. In grains of 100 nm, whose walls scatter every phonon, it is 0.34 W/(m K), or 100% as much. That includes 0.29 W/(m K) of tunnelling, which was calculated again with the walls' scattering added to the modes' widths. Of the heat in those grains, tunnelling aside, half is carried below 39 cm⁻¹ and nine tenths below 254, and the lowest three branches carry 48%. With tunnelling, the conductivity within such a grain is 0.32 W/(m K) along a, 0.35 along b and 0.34 along c. Tunnelling isn't calculated again for the mean values without four-phonon scattering and with one isotope of each element, but is held at 0.29 W/(m K).", "By the fitted force constants, the lowest optical mode at Γ is 18 cm⁻¹, with 61% of its kinetic energy on Cl (36% on Cl1 and 25% on Cl2), 21% on Dy and 17% on Na (14% on Na2); and the lowest mode of the waves that double the cell, at q = (1/2, 1/2, 1/2), is 26 cm⁻¹, with 47% of its kinetic energy on Cl (21% on Cl1 and 21% on Cl2), 27% on Dy and 25% on Na (24% on Na2). Under 40 cm⁻¹ the fit can be off by tens of cm⁻¹, and can hide a weak instability. A mode can be low because its atoms are heavy, so these shares needn't show which atom is held most loosely.", "At 600 K its phonons are strongly damped. Heat then also shifts their frequencies, which is left out, and can change the value by a third or more. The 4f levels of Dy, which scatter phonons and hold heat in a real crystal, are left out.", "A separate calculation of its harmonic spectrum, by frozen waves, found no imaginary mode at its own wavevectors."]}, "run_times": {"this_property": ["Drawing of randomly displaced supercells: 2 s on 4 vCPUs (AMD EPYC).", "Our DFT code, r²SCAN+rVV10 single point, 74 runs: from 6 s (60 atoms, 2 k-points) to 29 s (100 atoms, 6 k-points) on 16 vCPUs (AMD EPYC), summing to 17 min.", "Our DFT code, r²SCAN DFPT permittivity and Born charges with their ground state (20 atoms, 24 k-points, 96-point k-mesh for the field's response in a reduced basis): 3.2 min on 16 vCPUs (AMD EPYC).", "phono3py and FourPhonon, phonon Boltzmann transport with three-phonon scattering and randomly sampled four-phonon processes, after a fit of force constants to given forces (20 atoms, 315 three-phonon q-points): 4.7 min on 16 vCPUs (AMD EPYC).", "Together these used 6.6 vCPU-hours."]}}